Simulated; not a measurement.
{"formula": "Pa2O5H2", "space_group": "Cmmm", "property": "refractive index and optical absorption", "method": {"name": "r²SCAN with spin–orbit coupling, by independent particles, with the shift that would give HSE06's gap without the coupling, and without excitons, local fields or phonons", "program": "dft", "known_error": "In our tests it missed 15 measured gaps of compounds of Tl, Pb or Bi by 0.4 eV on average, mostly too low, and eight refractive indices were 4% too high."}, "notes": ["Each transition is smeared by 0.1 eV, which limits how well an onset is placed.", "r²SCAN misplaces the f levels of Pa, so the transitions from or to them are unreliable.", "The remaining notes are on the crystal's structure and ground state.", "Few compounds of Pa have been made, so a missing competing phase is likelier than usual.", "Where empty 5f levels set the gap, that in r²SCAN can be far narrower than a hybrid functional's, and we haven't tested it against measurement.", "With spin–orbit coupling a gap in r²SCAN is usually too narrow, so it needn't be nearer the real one than the gap without."], "values": {"refractive_index_at_long_wavelengths": 1.96, "electronic_permittivity": 3.84, "refractive_index_at_589_nm": 2.01, "refractive_index_at_589_nm_by_polarisation": {"along a": 1.9, "along b": 2.04, "along c": 2.07}, "birefringence_at_long_wavelengths": 0.159, "birefringence_at_589_nm": 0.17, "abbe_number": 30, "onset_of_direct_absorption_at_1_per_μm_eV": 4.47, "onset_above_band_gap_eV": 0.65, "onset_of_direct_absorption_at_10_per_μm_eV": 5.24, "direct_absorption_at_589_nm_per_μm": 0, "efficiency_of_an_ideal_solar_cell_0.5_μm_thick_by_direct_absorption_percent": 0.0}, "structure": {"cell": {"a": 4.333, "b": 14.346, "c": 4.207}, "sites": [["Pa", "4i", 0, 0.1472, 0], ["O", "2a", 0, 0, 0], ["O", "4i", 0, 0.308, 0], ["O", "4j", 0, 0.1481, 0.5], ["H", "4j", 0, 0.4741, 0.5]], "relaxed_in": "r²SCAN", "starting_structure": "a calculated one from the Alexandria database"}, "ground_state": {"method": "r²SCAN", "program": "dft", "energy_above_hull_meV_per_atom": 75, "magnetic_order": "none"}, "notes_on_the_results": {"notes": ["Every transition is moved up by 1.36 eV, which without the coupling would make the least direct gap 4.34 eV, as in HSE06. The coupling narrows r²SCAN's least direct gap by 0.45 eV, to 2.53 eV, which the shift makes 3.89 eV. It narrows r²SCAN's band gap by 0.51 eV, and the same change turns the 4.33 eV in HSE06 into 3.82 eV.", "Direct absorption that is under 1 per μm, but can still matter in a thick piece, begins at the least direct gap of 3.89 eV.", "Some polarisation reaches 1 per μm at 4.15 eV, and at 4.87 eV all of them do, a spread of 0.71 eV. By axis, it is first reached at 4.50 eV along a, 4.15 eV along b and 4.87 eV along c.", "Up to 11 eV, the mean ε₂, smoothed by 0.1 eV, has peaks of 5.0 at 7.5 eV and 4.1 at 10.2 eV.", "Without the coupling, by the same functional and shift, absorption would reach 1 per μm at 4.78 eV, which is 0.45 eV above its band gap of 4.33 eV; the spread between polarisations would be 0.46 eV; the index at 589 nm would be 2.02; the Abbe number would be 30.0; a film's efficiency would be 0.0%."]}, "run_times": {"this_property": ["r²SCAN single point, 2 runs (9 atoms): 8 s (288 k-points) and 11 s (64 k-points) on 4 vCPUs (Intel Xeon).", "HSE06 single point with band energies (9 atoms, 100 k-points, bands at 3 k-points): 43 s on 16 vCPUs (Intel Xeon).", "r²SCAN+SOC single point with band energies (9 atoms, 64 k-points, with a search for the band edges over many further k-points): 9 s on 16 vCPUs (Intel Xeon).", "r²SCAN+SOC single point with independent-particle optics (9 atoms, 189 k-points, 12,096-point k-mesh for the optics, 106 empty bands): 38 min on 32 vCPUs (Intel Xeon).", "r²SCAN single point with independent-particle optics (9 atoms, 189 k-points, 12,096-point k-mesh for the optics, 82 bands): 45 s on 16 vCPUs (AMD EPYC).", "r²SCAN single point with independent-particle optics (9 atoms, 128 k-points, 32-point k-mesh for the optics, 82 bands, k·p interpolation between the k-points): 54 s on 4 vCPUs (Intel Xeon).", "Together these used 21 vCPU-hours."]}}